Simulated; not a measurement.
{"formula": "Ba2In6Ge3", "space_group": "P-62m", "property": "Bader charges", "method": {"name": "r²SCAN, with Bader's analysis of the density", "program": "our DFT code", "known_error": "In our tests on over 100 crystals, our DFT code's and VASP's mean charges of an element differed by 0.01 e in the median, and by about 0.3 e at most, in perchlorates, where our DFT code's match a calculation with all the electrons."}, "notes": ["Sites are numbered by element in the order of the structure's list, and are given only where an element's atoms differ by 0.05 e or more.", "A Bader charge is not an oxidation state: in a salt it's usually smaller, and in an alloy it also counts how the atoms share the space.", "Our own script averages the atoms' charges, and gives any maximum of the density on a bond between two like atoms of a non-metal or metalloid to those atoms.", "Electrons between the atoms, as in an electride, count as an atom's unless the density has a maximum there."], "values": {"mean_charges_e": {"Ba": 1.25, "In": 0.01, "Ge": -0.86}, "charges_of_unlike_sites_e": {"In1": 0.06, "In2": -0.03}, "mean_basin_volumes_Å3": {"Ba": 29.1, "In": 27.5, "Ge": 29.6}}, "structure": {"cell": {"a": 8.976, "c": 4.471}, "sites": [["Ba", "2c", "1/3", "2/3", 0], ["In", "3f", 0.1944, 0, 0], ["In", "3g", 0.6994, 0, 0.5], ["Ge", "3g", 0.3843, 0, 0.5]], "relaxed_in": "r²SCAN", "starting_structure": "a calculated one from the Alexandria database"}, "ground_state": {"method": "r²SCAN", "program": "our DFT code", "energy_above_hull_meV_per_atom": 129, "magnetic_order": "none"}, "run_times": {"this_property": ["Our DFT code, r²SCAN single point with Bader charges (11 atoms, 396 k-points): 75 s on 4 vCPUs (Intel Xeon)."]}}